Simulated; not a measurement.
{"formula": "HfTiSi2O8", "space_group": "I-4m2", "property": "lattice thermal conductivity", "of": {"temperature_K": 300}, "method": {"name": "the phonons' Boltzmann equation with three-phonon, four-phonon and isotope scattering, and wave-like tunnelling between branches, on forces from r²SCAN", "program": "The DFT code, phono3py 4.13 and FourPhonon 1.3, with our own scripts for the force constants", "known_error": "In our test of r²SCAN near 300 K on 44 crystals that are bonded in three dimensions, it lay typically 13% above single crystals' measured values and 50% above polycrystals', and one in ten was off by a factor of 2."}, "notes": ["Hf and Ti are ordered here on sites with like surroundings, over which a real sample may mix them at random. The conductivity is the ordered model's. Scattering by disorder is left out, so the disordered alloy's may be several times lower, above all where it mixes unlike masses.", "The conductivity is a mean over directions, for the perfect lattice as it is at 0 K, whether or not that survives to this temperature.", "The force constants were fitted to the forces in 118 randomly displaced supercells, with Born charges found by perturbation theory with r²SCAN.", "The strongest bonds set the cubic forces' share, which says little of a loosely held atom.", "The carriers' medians are weighted by the heat that each mode carries, and that of the free path needn't be the product of the other two. These medians follow whichever modes still carry the heat, so more scattering can raise them.", "Branches are counted from the lowest at each wavevector.", "The phonons' mesh has 686 wavevectors, and a listed mode's share of the heat is that of all its equivalent wavevectors together. The modes nearest Γ also stand for the longer waves that the mesh misses, so their shares, and those of the lowest frequencies, depend on the mesh.", "Tunnelling between branches is in the conductivity, and is left out of the shares of the heat and of the medians.", "An element's sites are numbered in the order in which the structure lists them.", "Wavevectors q are in the reciprocal axes of the conventional cell.", "The values leave out spin–orbit coupling.", "The remaining notes are on the crystal's structure and ground state.", "The gap in r²SCAN is typically 20 to 30% too narrow, by our tests."], "structure": {"cell": {"a": 6.449, "c": 5.921}, "sites": [["Hf", "2a", 0, 0, 0], ["Ti", "2c", 0, 0.5, 0.25], ["Si", "2b", 0, 0, 0.5], ["Si", "2d", 0, 0.5, 0.75], ["O", "8i", 0.1911, 0, 0.6799], ["O", "8i", 0.3166, 0, 0.0649]], "relaxed_in": "r²SCAN", "starting_structure": "a calculated one from the Alexandria database"}, "values": {"conductivity_W_per_m_K": 10, "conductivity_by_axis_W_per_m_K": {"a": 10, "b": 10, "c": 9.4}, "isotopically_pure_conductivity_W_per_m_K": 10, "conductivity_in_100_nm_grains_W_per_m_K": 7.0, "conductivity_by_axis_within_one_100_nm_grain_W_per_m_K": {"a": 7.1, "b": 7.1, "c": 6.9}, "frequency_below_which_heat_is_carried_in_100_nm_grains_cm-1": {"50%": 116, "90%": 329}, "percent_of_heat_by_the_lowest_three_branches_in_100_nm_grains": 69, "lattice_thermal_diffusivity_mm2_per_s": 3.8, "isochoric_heat_capacity_MJ_per_m3_K": 2.69, "heat_carriers": {"median_free_path_nm": 33, "median_speed_km_per_s": 3.7, "median_lifetime_ps": 7.7, "percent_of_heat_capacity_that_carries_half_the_heat": 1.2}, "frequency_below_which_heat_is_carried_cm-1": {"50%": 93, "90%": 258}, "percent_of_heat_by_frequency_cm-1": {"0 to 50": 16, "50 to 100": 35, "100 to 150": 26, "150 to 200": 4, "200 to 250": 8, "250 to 300": 3, "300 to 350": 1, "350 to 400": 2, "over 400": 4}, "percent_of_heat_by_branch": {"1": 34, "2": 24, "3": 21, "4": 1, "5": 1, "6": 2, "7 to 36": 17}, "modes_that_carry_the_most_heat": [{"branch": 1, "at": "q = (1/7, 0, 0)", "equivalent_wavevectors": 4, "frequency_cm-1": 24, "speed_km_per_s": 3.2, "lifetime_ps": 150, "percent_of_heat": 5.8}, {"branch": 3, "at": "q = (1/7, 0, 0)", "equivalent_wavevectors": 4, "frequency_cm-1": 64, "speed_km_per_s": 8.3, "lifetime_ps": 15, "percent_of_heat": 3.6}, {"branch": 3, "at": "q = (1/7, 0, 1/7)", "equivalent_wavevectors": 8, "frequency_cm-1": 92, "speed_km_per_s": 7.6, "lifetime_ps": 8.2, "percent_of_heat": 3.0}, {"branch": 1, "at": "q = (1/7, 0, 1/7)", "equivalent_wavevectors": 8, "frequency_cm-1": 44, "speed_km_per_s": 4.0, "lifetime_ps": 27, "percent_of_heat": 2.8}, {"branch": 2, "at": "q = (1/7, 0, 0)", "equivalent_wavevectors": 4, "frequency_cm-1": 34, "speed_km_per_s": 4.6, "lifetime_ps": 37, "percent_of_heat": 2.8}, {"branch": 2, "at": "q = (1/7, 0, 1/7)", "equivalent_wavevectors": 8, "frequency_cm-1": 55, "speed_km_per_s": 4.9, "lifetime_ps": 17, "percent_of_heat": 2.5}, {"branch": 3, "at": "q = (1/7, 1/7, 0)", "equivalent_wavevectors": 4, "frequency_cm-1": 77, "speed_km_per_s": 7.0, "lifetime_ps": 15, "percent_of_heat": 2.3}, {"branch": 1, "at": "q = (2/7, 1/7, 1/7)", "equivalent_wavevectors": 16, "frequency_cm-1": 76, "speed_km_per_s": 4.2, "lifetime_ps": 12, "percent_of_heat": 2.0}], "heat_capacity_weighted_anharmonic_linewidth_percent_of_frequency": 1.5, "cubic_forces_at_classical_thermal_displacements_percent_of_harmonic": 12, "four_phonon_percent_of_heat_carrying_phonons_scattering": 4, "tunnelling_percent_of_conductivity": 4}, "ground_state": {"method": "r²SCAN", "program": "dft", "energy_above_hull_meV_per_atom": 79, "magnetic_order": "none"}, "notes_on_the_results": {"notes": ["The conductivity would be 4% higher without four-phonon scattering, and unchanged in the relaxation-time approximation.", "Our own correction for the longest sound waves, which phono3py's mesh samples poorly, gives 13% of the conductivity.", "The grains' walls are taken to scatter every phonon. The conductivity in grains includes 0.42 W/(m K) of tunnelling, which was calculated again with the walls' scattering added to the modes' widths. The values by axis within one grain include tunnelling.", "Tunnelling isn't calculated again for the mean values without four-phonon scattering and with one isotope of each element, but is held at 0.42 W/(m K).", "By the fitted force constants, the lowest optical mode at Γ is 139 cm⁻¹, moving the atoms mostly perpendicular to c, with 100% of its kinetic energy on O (64% on O2 and 36% on O1); and the lowest mode of the waves that double the cell, at the zone-boundary point q = (0, 0, 1), is 99 cm⁻¹, moving the atoms mostly perpendicular to c, with 66% of its kinetic energy on Hf, 14% on O and 11% on Ti. A mode can be low because its atoms are heavy, so these shares needn't show which atom is held most loosely.", "A separate calculation of its harmonic spectrum, by frozen waves, found no imaginary mode at its own wavevectors."]}, "run_times": {"this_property": ["Drawing of randomly displaced supercells: 2 s on 4 vCPUs (AMD EPYC).", "r²SCAN single point, 48 runs: from 4 s (60 atoms, 2×2×2 k-mesh) to 22 s (60 atoms, 9 k-points) on 16 vCPUs, summing to 7.2 min.", "r²SCAN single point, 74 runs: from 12 s (36 atoms, 2×2×2 k-mesh) to 35 s (60 atoms, 6 k-points) on 4 vCPUs (Intel Xeon), summing to 24 min.", "r²SCAN DFPT permittivity and Born charges with their ground state (12 atoms, 72 k-points, further k-points of its own for the field's response): 19 s on 4 vCPUs (Intel Xeon).", "phono3py and FourPhonon, phonon Boltzmann transport with three-phonon scattering and randomly sampled four-phonon processes, after a fit of force constants to given forces (12 atoms, 686 three-phonon q-points): 3.5 min on 16 vCPUs (Intel Xeon).", "Together these used 4.5 vCPU-hours."]}}